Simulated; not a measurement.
{"formula": "Sn0.758Si0.242Se2", "space_group": "P-3m1", "property": "random alloy", "of": {"alloy": "Sn1-xSixSe2", "x": 0.242}, "method": {"name": "r²SCAN+rVV10 on a special quasirandom cell of 99 atoms, at 0 K and without the entropy of mixing; the gap is HSE06's without spin–orbit coupling, self-consistent on one k-point, plus what a dense mesh adds in the end members, and with degenerate band edges averaged", "program": "The DFT code, and icet 4.0 for the arrangement", "known_error": "In our tests on 150 semiconductors to which it gave 1 to 4 eV, HSE06 missed the measured gap by 0.3 eV on average, and was up to about 1 eV too narrow in ionic ones; in 15 alloys, mostly of tetrahedral semiconductors, its bowing was 0.2 eV off on average."}, "notes": ["The distances are means over each shared site's 6 nearest atoms.", "The formation energy is relative to grey Sn, diamond Si and trigonal Se.", "Coordinates of k are in the reciprocal axes of the conventional cell."], "values": {"band_gap_eV": 1.13, "band_gap_with_spin_orbit_eV": 1.09, "gap_type": "indirect", "valence_top_at": "near k = (0.16, 0, 0.07)", "conduction_bottom_at": "near k = (0, 0.47, 0.35)", "least_direct_gap_at_the_points_calculated_eV": 2.18, "bowing_at_this_x_eV": 0.58, "bowing_with_spin_orbit_eV": 0.4, "end_members_gaps_in_this_structure_eV": {"SnSe2": 1.29, "SiSe2": 1.07}, "mixing_energy_meV_per_atom": 21.4, "interaction_parameter_eV_per_shared_site": 0.349, "formation_energy_eV_per_atom": -0.41, "density_g_per_cm3": 5.58, "volume_Å3_per_atom": 25.27, "volume_above_vegards_law_percent": 0.5, "mean_nearest_neighbour_distances_Å": {"Sn–Se": 2.7, "Si–Se": 2.51}}, "structure": {"cell": {"a": 3.744, "c": 6.244}, "sites": [[{"Sn": 0.758, "Si": 0.242}, "1a", 0, 0, 0], ["Se", "2d", "1/3", "2/3", 0.2464]], "relaxed_in": "r²SCAN+rVV10", "starting_structure": "one between the relaxed SnSe2 and SiSe2, both begun in the structure of SnSe2, which is a measured one from the Crystallography Open Database"}, "ground_state": {"method": "r²SCAN+rVV10", "program": "dft", "energy_above_hull_meV_per_atom": 48}, "notes_on_the_results": {"notes": ["The gap with spin–orbit coupling is HSE06's, less the 0.04 eV that the coupling takes from r²SCAN+rVV10's gap in this cell.", "Among measured and predicted phases the hull is of SnSe2 (P-3m1) and SiSe2 (P2_1/c), and lies 27 meV per atom below the end members in this structure, from which the mixing energy is taken.", "The structure is the supercell's average, in SnSe2's symmetry, and the atoms lie up to 0.29 Å from its sites. A learned potential took the relaxation's first steps, and DFT finished it.", "The SiSe₂ on the hull lies 15 meV per atom below a measured form, which is in space group Ibam (COD 2107125)."]}, "run_times": {"this_property": ["r²SCAN+rVV10 single point, 2 runs (3 atoms): 3 s (196 k-points) and 4 s (144 k-points, spin-polarised) on 4 vCPUs.", "r²SCAN+rVV10 relaxation, 2 runs (3 atoms): 6 s (144 k-points, 6 steps) and 9 s (576 k-points, 4 steps) on 4 vCPUs.", "r²SCAN+rVV10 single point with band energies, 3 runs (3 atoms, 320 k-points): from 4 s (bands at 36 k-points) to 5 s (bands at 62 k-points) on 4 vCPUs, summing to 14 s.", "r²SCAN+rVV10+SOC single point with band energies (3 atoms, 196 k-points, bands at 13 k-points): 6 s on 4 vCPUs (Intel Xeon 6975P-C).", "The learned potential PET-MAD, first guess at the structure, which DFT may not use (3 atoms): 12 s on 4 vCPUs (AMD EPYC).", "r²SCAN+rVV10 single point, 4 runs (3 atoms): from 6 s (196 k-points, spin-polarised) to 8 s (264 k-points) on 4 vCPUs (AMD EPYC), summing to 27 s.", "r²SCAN+rVV10 relaxation, 4 runs (3 atoms): from 8 s (196 k-points, 6 steps) to 12 s (375 k-points, 7 steps) on 4 vCPUs (AMD EPYC), summing to 36 s.", "r²SCAN+rVV10 relaxation (99 atoms, 2×2×2 k-mesh, 6 steps): 3.2 min on 16 vCPUs (AMD EPYC).", "r²SCAN+rVV10 single point with band energies, 4 runs (3 atoms): from 5 s (33 k-points, bands at 5 k-points) to 8 s (375 k-points, bands at 239 k-points) on 4 vCPUs (AMD EPYC), summing to 25 s.", "r²SCAN+rVV10 single point with band energies (99 atoms, 1 k-point, bands at 11 k-points): 1.9 min on 16 vCPUs (AMD EPYC).", "The learned potential PET-MAD, relaxations of the shaken end members, with the choice of their supercell (99 atoms): 72 s on 4 vCPUs (AMD EPYC).", "HSE06 single point with band energies, 4 runs (3 atoms, bands at 5 k-points): from 10 s (288 k-points) to 16 s (240 k-points) on 16 vCPUs (AMD EPYC), summing to 51 s.", "icet and the learned potential PET-MAD, search for a special quasirandom structure, and its relaxation to start DFT from (99 atoms): 67 s on 4 vCPUs (AMD EPYC).", "r²SCAN+rVV10+SOC single point with band energies, 2 runs (3 atoms, 33 k-points, bands at 5 k-points): 8 to 9 s each on 4 vCPUs (AMD EPYC).", "r²SCAN+rVV10+SOC single point with band energies (99 atoms, 1 k-point, bands at 2 k-points): 3.7 min on 16 vCPUs (AMD EPYC).", "HSE06 single point with unfolded bands (99 atoms, 1 k-point, bands at 5 k-points): 69 min on 32 vCPUs (AMD EPYC).", "Together these used 40 vCPU-hours.", "Of these, the runs added for a random alloy's supercell (methods run: r²SCAN+rVV10, a learned potential, HSE06, r²SCAN+rVV10+SOC) used 40 vCPU-hours.", "A calculation may also rest on runs that weren't added for it.", "Its runs, timed or not, include those on its pure end members."]}}